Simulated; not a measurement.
{"formula": "Sr2ZnRhO6", "space_group": "I4/m", "property": "magnetic ground state among collinear orders", "method": {"name": "r²SCAN", "program": "dft", "known_error": "On insulators without a U in our tests, it told rightly whether a magnet has a net moment or is an antiferromagnet in 124 of 135, missed measured ordered moments by 0.4 μB on average, and gave an order to 9 of 22 that really have none. Its competing phases and elements may have used any of our builds. Put on one zero, their energies agreed within 0.13 meV per atom in nine of ten, but about one magnetic run in fifty ended in another state."}, "notes": ["The moments are spins alone, and a site's is that within a sphere whose radius is about 0.4 of its atom's shortest bond. That holds only a third to three quarters of a 4d or 5d ion's spin.", "A label such as O1 counts that element's sites, in the structure's order."], "caution": "Some of these results are doubtful; see the notes after them.", "values": {"magnetic_order": "antiferromagnetic", "kind_of_order_is_decided_in_this_method": true, "net_moment_μB_per_formula_unit": 0.0, "site_moments_μB": {"Rh": [1.24, -1.24], "O1": [0.15, -0.15], "O2": [0.19, -0.19]}, "list_of_orders": [{"order": "the ground state's order (spins opposed in none of the Rh–Rh pairs at 5.52 Å and all at 5.60 Å)", "energy_meV_per_magnetic_atom": -35}, {"order": "spins opposed in all of the Rh–Rh pairs at 5.52 Å and half at 5.60 Å", "energy_meV_per_magnetic_atom": -26}, {"order": "spins opposed in half of the Rh–Rh pairs at 5.52 Å and half at 5.60 Å", "energy_meV_per_magnetic_atom": -22}, {"order": "parallel spins", "energy_meV_per_magnetic_atom": 0}]}, "structure": {"cell": {"a": 5.521, "c": 8.014}, "sites": [["Sr", "4d", 0, 0.5, 0.25], ["Zn", "2a", 0, 0, 0], ["Rh", "2b", 0, 0, 0.5], ["O", "4e", 0, 0, 0.2591], ["O", "8h", 0.2153, 0.2998, 0]], "relaxed_in": "r²SCAN", "starting_structure": "a calculated one from the Open Quantum Materials Database"}, "ground_state": {"method": "r²SCAN", "program": "dft", "energy_above_hull_meV_per_atom": 0}, "notes_on_the_results": {"notes": ["By their coarse meshes of k-points, the list's energies can be several meV off.", "Spins are parallel out to 5.52 Å, and opposed in all of the Rh–Rh pairs at 5.59 Å and in none at 7.81 Å. The spins form alternating (001) layers, 4.0 Å apart.", "This is the lowest state found from five collinear starts. The list's distances and energies, per Rh, are from rougher runs with fewer k-points, on the structure relaxed from parallel spins. With the two compared states relaxed and with the full k-points, this state lies 36 meV per Rh below parallel spins. The list leaves out the state without moments, which lies at +494.", "Without a U, the gap in r²SCAN of a compound with moments on an open d shell can be several times too narrow.", "The ground state leaves out spin–orbit coupling, which is strong on Rh, and can change or remove the moments, and with them the order and any gap."]}}